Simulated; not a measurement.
{"formula": "Y2Pt4CuSi3", "space_group": "P-4m2", "property": "electric field gradients and quadrupole couplings", "method": {"name": "r²SCAN", "program": "dft", "known_error": "These runs use's own PAW data, which differ from the ground state's."}, "notes": ["The gradients are for atoms at rest. Vzz is the tensor's principal value of largest size. A coupling is the size of eQVzz/h, for the isotope's tabulated quadrupole moment Q (Stone, IAEA, INDC(NDS)-0833, 2021). A site's number counts its element's sites in the structure's order.", "Spin–orbit coupling is left out, which can move the gradients at and beside Pt. In our tests it moved some heavy elements' by next to nothing, and Bi's in Bi₂Se₃ by over half."], "caution": "Some of these results are doubtful; see the notes after them.", "values": {"sites": {"Y": {"Vzz_1e21_V_per_m2": 2.24, "asymmetry": 0.51}, "Pt1": {"Vzz_1e21_V_per_m2": -3.75, "asymmetry": 0.0, "Vzz_axis": "along c"}, "Pt2": {"Vzz_1e21_V_per_m2": -3.38, "asymmetry": 0.0, "Vzz_axis": "along c"}, "Pt3": {"Vzz_1e21_V_per_m2": 19.9, "asymmetry": 0.9, "Vzz_axis": "at right angles to c"}, "Cu": {"Vzz_1e21_V_per_m2": 2.26, "asymmetry": 0.0, "isotope": "63Cu", "quadrupole_coupling_size_MHz": 12.0, "highest_NQR_line_MHz": 6.02}, "Si1": {"Vzz_1e21_V_per_m2": 0.13, "asymmetry": 0.0}, "Si2": {"Vzz_1e21_V_per_m2": -1.71, "asymmetry": 0.31}}}, "structure": {"cell": {"a": 4.175, "c": 9.857}, "sites": [["Y", "2g", 0, 0.5, 0.2587], ["Pt", "1a", 0, 0, 0], ["Pt", "1b", 0.5, 0.5, 0], ["Pt", "2g", 0, 0.5, 0.6324], ["Cu", "1c", 0.5, 0.5, 0.5], ["Si", "1d", 0, 0, 0.5], ["Si", "2g", 0, 0.5, 0.8678]], "relaxed_in": "r²SCAN", "starting_structure": "a calculated one from the Alexandria database"}, "ground_state": {"method": "r²SCAN", "program": "dft", "energy_above_hull_meV_per_atom": 8, "magnetic_order": "none"}, "notes_on_the_results": {"notes": ["At Pt1, a coarser mesh of k-points changes the gradient by 6%.", "By Löwdin's projections in the DFT code, Pt1's d orbitals hold 9.00 electrons, and dxy + dx²−y² − (dxz + dyz)/2 − dz² is −0.04, with z along the axis of Vzz; Pt2's d orbitals hold 8.99 electrons, and dxy + dx²−y² − (dxz + dyz)/2 − dz² is −0.01, with z along the axis of Vzz; Pt3's d orbitals hold 9.02 electrons, and dxy + dx²−y² − (dxz + dyz)/2 − dz² is −0.10, with z along the axis of Vzz. These counts move charge from anions to cations, so they compare only between sites with like neighbours, and to about 0.03 electron. A positive imbalance makes Vzz more positive, but uneven p orbitals, which aren't counted, often outweigh it.", "The gradient at Pt1, Pt2 and Pt3 is what is left of large parts that cancel.", "At Y, Cu, Si1 and Si2, a coarser mesh of k-points may change the gradient by up to a quarter, or by 0.04 × 10²¹ V/m² where it is small.", "We haven't compared a gradient at Pt1, Pt2 and Pt3 with measurement, so the known error doesn't cover it.", "Where the asymmetry is near 1, Vzz's sign and axis say little."]}, "run_times": {"this_property": ["r²SCAN single point with electric field gradients (10 atoms, 2,352 k-points): 3.9 min on 4 vCPUs (Intel Xeon).", "r²SCAN single point with electric field gradients on a coarser k-mesh as a check (10 atoms, 1,152 k-points): 2.0 min on 4 vCPUs (Intel Xeon).", "r²SCAN single point (10 atoms, 576 k-points): 37 s on 4 vCPUs (Intel Xeon).", "Together these used 26 vCPU-minutes."]}}